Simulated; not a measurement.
{"formula": "SrLa2S2F4", "space_group": "I4/mmm", "property": "point defect", "of": {"defect": "S on F's site"}, "method": {"name": "HSE06 supercell at one k-point, with the atoms held where r²SCAN left them after a search in PBEsol, and corrected for its size", "program": "VASP 6.6.1, with our DFT code for the band gap and the permittivities, and pydefect 0.10.1 for the correction", "known_error": "This sort of defect wasn't checked systematically, but donors' levels deeper than 0.1 eV were 0.3 eV from measured ones on average, and anion vacancies' 0.5 eV; it binds localised holes less deeply than our study in r²SCAN, by up to 2 eV in the widest gaps."}, "notes": ["Charges from +1 to −1 were calculated, in a supercell of 81 atoms whose images lie 12.2 Å apart. There, at one mean-value k-point, away from Γ, VASP relaxed nine defect structures with PBEsol, and then, with r²SCAN, the best at each charge that the defect held. A relaxation stops, often at its first step in the second functional, once it is predicted to gain under 4 meV more in the first or 8 meV in the second, and that gain is counted. One that runs out of steps may have up to 50 meV left. The size correction (after Kumagai and Oba) uses a static permittivity of 11.3 to 14.9 by axis.", "Only the nearest neighbours are listed, so longer bonds may be left out.", "The remaining notes are on the crystal's structure and ground state.", "The gap in r²SCAN is typically 20 to 30% too narrow, by our tests."], "caution": "Some of these results are doubtful; see the notes after them.", "structure": {"cell": {"a": 4.062, "c": 19.747}, "sites": [["Sr", "2a", 0, 0, 0], ["La", "4e", 0, 0, 0.345], ["S", "4e", 0, 0, 0.1966], ["F", "8g", 0, 0.5, 0.0726]], "relaxed_in": "r²SCAN", "starting_structure": "a calculated one, made by putting other elements into a structure from the Materials Project or the Crystallography Open Database and relaxing it with the learned potential PET-OMat"}, "values": {"host_band_gap_eV": 2.75, "stable_charges": [1, -1], "transition_levels": [{"charges": "+1/-1", "above_valence_band_eV": 1.2, "below_conduction_band_eV": 1.55}]}, "ground_state": {"method": "r²SCAN", "program": "our DFT code", "energy_above_hull_meV_per_atom": 1, "magnetic_order": "none"}, "notes_on_the_results": {"notes": ["VASP then ran HSE06 on four of the defect's structures and on the perfect cell, with the atoms held. Those are the states that were stable in r²SCAN or might become so, and the hybrid hasn't tested any other charge. The valence-band top is the perfect cell's highest level, moved by r²SCAN's step from its k-point to the true top, and the gap of 2.7 eV is HSE06's by our DFT code.", "As the Fermi level rises through the gap, the defect's charge goes from +1 to −1. (+1/−1) lies 1.20 eV above the valence-band top and 1.55 eV below the conduction-band bottom. It takes more than one electron at once (negative U), and there the charge 0 lies 0.32 eV higher.", "Counting from the valence-band top, the study from r²SCAN's energies, in the same gap, has (+1/0) unsettled at 0.96 eV; (0/−1) at 1.26 eV. That study's energy at a charge of 0 isn't plain r²SCAN's, whose self-interaction tends to spread a carrier. The trapped hole's energy is taken from its orbital, as calculated in the same structure without that carrier.", "At a charge of −1, it has 2 Sr at 2.69 Å, 2 La at 2.70 Å and 5 F at 3.00 to 3.12 Å, where F had 2 Sr at 2.49 Å, 2 La at 2.60 Å and 5 F at 2.87 Å. At a charge of +1, it has 1 S at 2.07 Å, 2 La at 2.77 Å and 2 F at 2.95 Å, where F had 2 Sr at 2.49 Å, 2 La at 2.60 Å and 5 F at 2.87 Å (of which 2 Sr are now 2.75 to 3.16 Å away and 3 F are now 3.23 to 3.29 Å away), and lies 0.7 Å off the site.", "With self-interaction taken out, the study in r²SCAN traps a hole 1.26 eV from the valence-band top, at a charge of 0. Methods can differ by half an eV or more on such a carrier, even on one structure.", "Much of the conduction-band bottom lies on La, whose 4f levels r²SCAN misplaces, so the defect's levels are less sure than usual.", "HSE06 often makes so wide a gap too narrow, by a few tenths of an eV or, in the widest, by over 2 eV, so levels may lie further from one edge or both than is given, and one just inside the true gap may be missed."]}, "run_times": {"this_property": ["Our DFT code, r²SCAN single point (9 atoms, 64 k-points): 6 s on 4 vCPUs (Intel Xeon).", "Our DFT code, HSE06 single point with band energies (9 atoms, 64 k-points, bands at 1 k-point): 9.2 min on 16 vCPUs (Intel Xeon).", "Our DFT code, r²SCAN single point with band energies (9 atoms, 147 k-points, bands at 4 k-points): 8 s on 4 vCPUs (Intel Xeon).", "Our DFT code, r²SCAN DFPT Γ-point phonons, permittivity and Born charges with their ground state (9 atoms, 100 k-points, further k-points of its own for the field's response): 20 s on 16 vCPUs (AMD EPYC).", "pydefect, finite-size charge corrections, 17 runs: 2 to 3 s each on 4 vCPUs, summing to 40 s.", "Its runs, timed or not, include those on the perfect crystal, and the semilocal search for the defect's structures."]}}